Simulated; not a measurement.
{"formula": "Ba2LaUS6", "space_group": "P2_1/c", "property": "relaxed structure and formation energy", "method": {"name": "r²SCAN+rVV10", "program": "dft", "known_error": "On compounds of Pa to Cm in our tests, with or without rVV10, it missed over 50 measured formation enthalpies by 0.07 to 0.08 eV per atom and 147 volumes by 2.2% on average. Its competing phases and elements may have used any of our builds. Put on one zero, their energies agreed within 0.13 meV per atom in nine of ten, but about one magnetic run in fifty ended in another state."}, "notes": ["A learned potential took the relaxation's first steps, and DFT finished it. No distortion of lower symmetry was looked for, except any that an order of spins or orbitals brings, so the crystal may be unstable against one.", "The values with spin–orbit coupling rest on a further run, with no atom moved and the spins started along c. All the others leave it out. With Pa to Cm we haven't tested the coupling's effect on the formation energy against measurement, and it can differ much between functionals and between programs.", "The hull is built from a list of measured and predicted phases of these elements, in the same method. Most of those were relaxed by a learned potential and then loosely by DFT, which in a few left the potential's cell as it was.", "In our tests the cohesive energies of Th to Cm missed by up to 1 eV per atom.", "A label such as S1 counts that element's sites, in the structure's order.", "The formation energy is relative to bcc Ba, double hcp La, α-U and orthorhombic S₈.", "Our list of phases has no other structure of this formula, so none was compared.", "A partly filled 5f shell has several states in r²SCAN, and a calculation can end in one that is up to 0.1 eV per atom above the lowest, with another gap and another ranking of the magnetic orders.", "The moments on uranium are the spins alone, without the orbital moment, which opposes the spin and is usually as large or larger. The real moments on uranium, and their order, may be quite different, or they may vanish.", "Uranium has no stable isotope, so this crystal is radioactive.", "Its gap is called direct or indirect in the zone of the magnetic cell, which is twice as large as the crystal's primitive cell and folds its bands. r²SCAN puts the filled 5f levels of uranium too high and the empty ones too low, so the real gap may be much wider than r²SCAN's.", "With spin–orbit coupling a gap in r²SCAN+rVV10 is usually too narrow, so it needn't be nearer the real one than the gap without.", "r²SCAN+rVV10 can choose the wrong magnetic order, or give one to a crystal that really has none."], "caution": "Some of these results are doubtful; see the notes after them.", "values": {"formation_energy_eV_per_atom": -2.223, "energy_above_hull_meV_per_atom": 0, "cohesive_energy_eV_per_atom": 5.54, "band_gap_eV": 1.45, "gap_is_direct": true, "least_direct_gap_eV": 1.45, "density_g_per_cm3": 4.88, "volume_Å3_per_atom": 28.72, "magnetic_order": "antiferromagnetic", "kind_of_order_is_decided_in_this_method": true, "net_moment_μB_per_formula_unit": 0.0, "formation_energy_with_spin_orbit_eV_per_atom": -2.234, "band_gap_with_spin_orbit_eV": 1.22, "dimensions_of_bonding": 3, "is_polar": false, "nearest_neighbours_Å": {"U–S": 2.6, "La–S": 2.83, "Ba–S": 3.14}, "neighbours": {"Ba": "8 S at 3.14 to 3.66 Å [1 more S at 4.26 Å]", "La": "6 S (2 at 2.83 and 4 at 2.85 Å) [LaS₆ octahedron]", "U": "6 S (2 at 2.60, 2 at 2.61 and 2 at 2.63 Å) [US₆ octahedron]", "S1": "1 U at 2.60 Å, 1 La at 2.83 Å and 2 Ba at 3.14 and 3.19 Å", "S2": "1 U at 2.61 Å, 1 La at 2.85 Å and 3 Ba (1 at 3.16, 1 at 3.42 and 1 at 3.66 Å)", "S3": "1 U at 2.63 Å, 1 La at 2.85 Å and 3 Ba (1 at 3.18, 1 at 3.40 and 1 at 3.66 Å)"}, "lowest_mixture_of_other_formulas": [{"formula": "Ba4US6", "space_group": "R-3c", "share_of_atoms": 0.44, "formation_energy_eV_per_atom": -2.307, "structure_is_by_analogy": true}, {"formula": "La2US5", "space_group": "Pnma", "share_of_atoms": 0.32, "formation_energy_eV_per_atom": -2.323, "structure_is_from": "the Materials Project"}, {"formula": "Ba2US6", "space_group": "P4_2/nmc", "share_of_atoms": 0.18, "formation_energy_eV_per_atom": -1.781, "structure_is_from": "the Materials Project"}, {"formula": "LaS2", "space_group": "Pnma", "share_of_atoms": 0.06, "formation_energy_eV_per_atom": -2.184, "structure_is_from": "the Materials Project"}], "energy_above_that_mixture_meV_per_atom": -13}, "structure": {"cell": {"a": 7.246, "b": 7.596, "c": 12.686, "beta": 124.65}, "sites": [["Ba", "4e", 0.2698, 0.0673, 0.7499], ["La", "2a", 0, 0, 0], ["U", "2d", 0.5, 0, 0.5], ["S", "4e", 0.1626, 0.0284, 0.2613], ["S", "4e", 0.2578, 0.6889, 0.0495], ["S", "4e", 0.3683, 0.2112, 0.0535]], "relaxed_in": "r²SCAN+rVV10", "before_relaxation": {"source": "a calculated one from the Alexandria database", "space_group": "P2_1/c", "cell": {"a": 7.312, "b": 7.64, "c": 12.779, "beta": 124.64}, "sites": [["Ba", "4e", 0.2689, 0.0646, 0.7496], ["La", "2a", 0, 0, 0], ["U", "2d", 0.5, 0, 0.5], ["S", "4e", 0.1657, 0.0287, 0.2615], ["S", "4e", 0.2611, 0.6921, 0.0488], ["S", "4e", 0.364, 0.2141, 0.0531]]}}, "notes_on_the_results": {"notes": ["Through its 8 S, Ba shares faces with 1 La and 1 U, edges with 4 Ba, 2 La and 2 U, and corners with 6 Ba, 1 La and 1 U. Through its 6 S, La shares faces with 2 Ba, edges with 4 Ba, and corners with 2 Ba and 6 U. Through its 6 S, U shares faces with 2 Ba, edges with 4 Ba, and corners with 2 Ba and 6 La.", "The relaxed crystal is itself among the listed phases, one from Alexandria.", "The spins lie 7.2 Å or more apart and hardly couple, so they would be paramagnetic at all but the lowest temperatures.", "Its band edges weren't searched for again with spin–orbit coupling, so its gap with that may be too wide."]}, "run_times": {"relaxation_and_ground_state": ["The learned potential PET-OMat, first guess at the structure, which DFT may not use (20 atoms): 11 s on 4 vCPUs (AMD EPYC).", "r²SCAN+rVV10 single point, 11 runs (spin-polarised): from 10 s (20 atoms, 12 k-points, light settings) to 68 s (40 atoms, 36 k-points) on 16 vCPUs (Intel Xeon), summing to 4.7 min.", "r²SCAN+rVV10 single point, 2 runs (20 atoms, 12 k-points, light settings): 17 s and 29 s (spin-polarised) on 4 vCPUs (Intel Xeon).", "r²SCAN+rVV10 relaxation (20 atoms, 24 k-points, spin-polarised, 6 steps): 2.5 min on 16 vCPUs (Intel Xeon).", "r²SCAN+rVV10 single point with band energies, 3 runs (40 atoms, spin-polarised): from 41 s (9 k-points, bands at 12 k-points) to 2.8 min (36 k-points, bands at 56 k-points) on 16 vCPUs (Intel Xeon), summing to 5.0 min.", "r²SCAN+rVV10+SOC single point with band energies (40 atoms, 9 k-points, bands at 12 k-points): 2.1 min on 16 vCPUs (Intel Xeon).", "Together these used 3.9 vCPU-hours."]}}